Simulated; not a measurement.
{"formula": "HoVO3", "space_group": "Pnma", "property": "lattice thermal conductivity", "of": {"temperature_K": 600}, "method": {"name": "the phonons' Boltzmann equation with three-phonon, four-phonon and isotope scattering but none by spins, and wave-like tunnelling between branches, on forces from r²SCAN+U", "program": "Our DFT code, phono3py 4.13 and FourPhonon 1.3, with our own scripts for the force constants", "known_error": "In our test of r²SCAN near 300 K on 7 crystals with such strongly damped phonons, it was typically a factor of 1.4 from the measured value, and mostly too low. None of those was a metal or a magnet, or held hydrogen."}, "notes": ["The conductivity is a mean over directions, for the perfect lattice as it is at 0 K, whether or not that survives to this temperature.", "The force constants were fitted to the forces in 70 randomly displaced supercells, with Born charges found by perturbation theory in our DFT code with PBEsol+U, on the crystal as relaxed in that, with a U of 2.4 eV on V.", "The forces are those of the antiferromagnetic state that was calculated, at 0 K. Heat that the spins carry is left out, and so is their scattering of phonons. That scattering would lower the lattice's part, above all where the spins are disordered. In our test at 300 K, MnF₂, MnO and MnTe, and NiO and Fe₂O₃ with a U, came out at 0.7 to 1.4 times their measured conductivities, but Cr₂O₃ at 3.4 times.", "The strongest bonds set the cubic forces' share, which says little of a loosely held atom.", "The carriers' medians are weighted by the heat that each mode carries, and that of the free path needn't be the product of the other two. These medians follow whichever modes still carry the heat, so more scattering can raise them.", "Branches are counted from the lowest at each wavevector.", "The phonons' mesh has 315 wavevectors, and a listed mode's share of the heat is that of all its equivalent wavevectors together. The modes nearest Γ also stand for the longer waves that the mesh misses, so their shares, and those of the lowest frequencies, depend on the mesh.", "Tunnelling between branches is in the conductivity, and is left out of the shares of the heat and of the medians.", "The 4f levels of Ho, which scatter phonons and hold heat in a real crystal, are left out.", "An element's sites are numbered in the order in which the structure lists them.", "The heat capacity and the diffusivity too are the vibrations' alone.", "Wavevectors q are in the reciprocal axes of the conventional cell.", "Our tests of these vibrations against measurement had no crystal with a partly filled 4f shell in the core.", "The remaining notes are on the crystal's structure and ground state.", "Ho is calculated as trivalent, with its 4f electrons held in the core, so their moment and levels are left out. Its PAW file is pslibrary's, regenerated with an added f projector that was set by agreement with VASP.", "In our tests on oxides, the gap in r²SCAN with a U missed measured ones by 0.5 eV on average, and was about as often too wide as too narrow.", "r²SCAN+U can choose the wrong magnetic order, or give one to a crystal that really has none."], "caution": "Some of these results are doubtful; see the notes after them.", "structure": {"cell": {"a": 5.597, "b": 7.519, "c": 5.264}, "sites": [["Ho", "4c", 0.0725, 0.25, 0.4758], ["V", "4a", 0, 0, 0], ["O", "4c", 0.4598, 0.25, 0.6176], ["O", "8d", 0.2008, 0.5595, 0.6844]], "relaxed_in": "r²SCAN+U (U = 1 eV on V)", "starting_structure": "a measured one from the Crystallography Open Database"}, "values": {"conductivity_W_per_m_K": 3.3, "conductivity_by_axis_W_per_m_K": {"a": 3.6, "b": 3.2, "c": 3.2}, "isotopically_pure_conductivity_W_per_m_K": 3.4, "conductivity_in_100_nm_grains_W_per_m_K": 2.7, "conductivity_by_axis_within_one_100_nm_grain_W_per_m_K": {"a": 2.8, "b": 2.7, "c": 2.5}, "frequency_below_which_heat_is_carried_in_100_nm_grains_cm-1": {"50%": 71, "90%": 352}, "percent_of_heat_by_the_lowest_three_branches_in_100_nm_grains": 60, "lattice_thermal_diffusivity_mm2_per_s": 0.96, "isochoric_heat_capacity_MJ_per_m3_K": 3.49, "heat_carriers": {"median_free_path_nm": 21, "median_speed_km_per_s": 2.9, "median_lifetime_ps": 7.0, "percent_of_heat_capacity_that_carries_half_the_heat": 0.48}, "frequency_below_which_heat_is_carried_cm-1": {"50%": 64, "90%": 301}, "percent_of_heat_by_frequency_cm-1": {"0 to 50": 31, "50 to 100": 43, "100 to 150": 5, "150 to 200": 2, "200 to 250": 5, "250 to 300": 5, "300 to 350": 3, "350 to 400": 2, "400 to 450": 1, "over 450": 4}, "percent_of_heat_by_branch": {"1": 21, "2": 23, "3": 25, "4": 3, "5": 1, "6": 1, "7 to 60": 26}, "modes_that_carry_the_most_heat": [{"branch": 3, "at": "q = (1/7, 0, 0)", "equivalent_wavevectors": 2, "frequency_cm-1": 56, "speed_km_per_s": 6.2, "lifetime_ps": 19, "percent_of_heat": 6.1}, {"branch": 3, "at": "q = (0, 0, 1/9)", "equivalent_wavevectors": 2, "frequency_cm-1": 44, "speed_km_per_s": 6.0, "lifetime_ps": 26, "percent_of_heat": 5.9}, {"branch": 3, "at": "q = (0, 1/5, 1/9)", "equivalent_wavevectors": 4, "frequency_cm-1": 66, "speed_km_per_s": 5.0, "lifetime_ps": 8.5, "percent_of_heat": 3.0}, {"branch": 3, "at": "q = (1/7, 0, 1/9)", "equivalent_wavevectors": 4, "frequency_cm-1": 69, "speed_km_per_s": 5.6, "lifetime_ps": 7.1, "percent_of_heat": 3.0}, {"branch": 1, "at": "q = (1/7, 0, 1/9)", "equivalent_wavevectors": 4, "frequency_cm-1": 34, "speed_km_per_s": 3.0, "lifetime_ps": 25, "percent_of_heat": 2.9}, {"branch": 3, "at": "q = (1/7, 1/5, 0)", "equivalent_wavevectors": 4, "frequency_cm-1": 78, "speed_km_per_s": 5.2, "lifetime_ps": 7.3, "percent_of_heat": 2.9}, {"branch": 3, "at": "q = (0, 1/5, 0)", "equivalent_wavevectors": 2, "frequency_cm-1": 53, "speed_km_per_s": 5.4, "lifetime_ps": 9.9, "percent_of_heat": 2.6}, {"branch": 2, "at": "q = (1/7, 0, 1/9)", "equivalent_wavevectors": 4, "frequency_cm-1": 37, "speed_km_per_s": 3.3, "lifetime_ps": 16, "percent_of_heat": 2.3}], "heat_capacity_weighted_anharmonic_linewidth_percent_of_frequency": 4.1, "cubic_forces_at_classical_thermal_displacements_percent_of_harmonic": 21, "four_phonon_percent_of_heat_carrying_phonons_scattering": 11, "tunnelling_percent_of_conductivity": 19}, "ground_state": {"method": "r²SCAN+U", "program": "our DFT code", "energy_above_hull_meV_per_atom": 0, "magnetic_order_without_4f_moments": "antiferromagnetic"}, "notes_on_the_results": {"notes": ["The conductivity would be 11% higher without four-phonon scattering, and unchanged in the relaxation-time approximation.", "Our own correction for the longest sound waves, which phono3py's mesh samples poorly, gives 14% of the conductivity.", "The grains' walls are taken to scatter every phonon. The conductivity in grains includes 0.63 W/(m K) of tunnelling, which was calculated again with the walls' scattering added to the modes' widths. The values by axis within one grain include tunnelling.", "Tunnelling isn't calculated again for the mean values without four-phonon scattering and with one isotope of each element, but is held at 0.63 W/(m K).", "By the fitted force constants, the lowest optical mode at Γ is 79 cm⁻¹, moving the atoms mostly along b, with 84% of its kinetic energy on Ho and 10% on O (10% on O2); and the lowest mode of the waves that double the cell, at q = (0, 1/2, 0), is 65 cm⁻¹, moving the atoms mostly along c, with 72% of its kinetic energy on Ho, 14% on O (10% on O2) and 13% on V. A mode can be low because its atoms are heavy, so these shares needn't show which atom is held most loosely.", "At 600 K its phonons are strongly damped. Heat then also shifts their frequencies, which is left out, and can change the value by a third or more.", "A separate calculation of its harmonic spectrum, by frozen waves, found no imaginary mode at its own wavevectors."]}, "run_times": {"this_property": ["Drawing of randomly displaced supercells: 2 s on 4 vCPUs (AMD EPYC).", "Our DFT code, r²SCAN+U single point, 74 runs (spin-polarised): from 46 s (60 atoms, 12 k-points) to 7.5 min (100 atoms, 9 k-points) on 16 vCPUs, summing to 3.0 h.", "Our DFT code, PBEsol+U single point, 4 runs (20 atoms, spin-polarised): from 13 s (24 k-points, light settings) to 37 s (54 k-points) on 4 vCPUs (AMD EPYC), summing to 93 s.", "Our DFT code, PBEsol+U single point (20 atoms, 200 k-points, spin-polarised): 28 s on 16 vCPUs (AMD EPYC).", "Our DFT code, PBEsol+U search for the lowest filling of the orbitals, 2 runs (20 atoms, 18 k-points, spin-polarised, light settings): 14 to 65 s each on 4 vCPUs (AMD EPYC).", "Our DFT code, PBEsol+U relaxation (20 atoms, 54 k-points, spin-polarised, 5 steps): 46 s on 16 vCPUs (AMD EPYC).", "Our DFT code, PBEsol+U single point with band energies, 3 runs (20 atoms, 200 k-points, spin-polarised): from 21 s (bands at 42 k-points) to 31 s (bands at 101 k-points) on 16 vCPUs (AMD EPYC), summing to 73 s.", "Our DFT code, PBEsol+U DFPT permittivity and Born charges with their ground state (20 atoms, 96 k-points, 384-point k-mesh for the field's response in a reduced basis, spin-polarised): 5.3 min on 16 vCPUs (AMD EPYC).", "phono3py and FourPhonon, phonon Boltzmann transport with three-phonon scattering and randomly sampled four-phonon processes, after a fit of force constants to given forces (20 atoms, 315 three-phonon q-points): 7.0 min on 16 vCPUs (AMD EPYC).", "Together these used 52 vCPU-hours."]}}